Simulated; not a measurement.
{"formula": "MoAl3", "space_group": "C2/m", "property": "Seebeck coefficient against doping and temperature", "of": {"carriers": "electrons"}, "method": {"name": "Boltzmann equation at a constant relaxation time, on r²SCAN's bands with spin–orbit coupling", "program": "Our DFT code and BoltzTraP2 26.3.1", "known_error": "In our tests on six undoped semimetals at 300 K, it had the wrong sign in four, and missed the measured coefficients by 9 to 177 μV/K. In our tests on 18 doped crystals with gaps under 1 eV in r²SCAN, it missed 76 measured coefficients by 24 μV/K in the median, and nine in ten by under 100. Our checks add no k-points between the lines that a note describes, so a value can occasionally be off by several times what they show, above all where many bands cross near an edge, as in a supercell."}, "notes": ["In an intermetallic compound of a transition metal, HSE06 can make the gap far too wide.", "Each mass is that of one parabolic band with as many electrons and the same conductivity or Seebeck coefficient. Those are of the electrons alone, and count the undoped crystal's own among them.", "The values without an axis are for grains of all orientations side by side. In so low a symmetry the axes are the conductivity's principal ones, which are found anew at each doping and temperature.", "While one sign of carrier conducts, the coefficient depends on how the relaxation time changes with energy, and not on its length. The second set of values has scattering in proportion to the density of states, which in doped crystals missed measurements by more, nearly always falling short, and sometimes had the wrong sign. Among undoped semimetals it had the measured sign in CoSi, NbP, NbAs and TaAs, but on r²SCAN's bands not in Fe₂VAl.", "Doping only moves the Fermi level in the static crystal's bands, which is crude at 10²¹ per cm³. Phonon drag and polarons are left out, and whether the crystal can be so doped or so heated isn't calculated.", "The remaining notes are on the crystal's structure and ground state.", "A measured crystal that otherwise matches it is reported with a distortion to a lower symmetry, which the calculated one lacks."], "caution": "Some of these results are doubtful; see the notes after them.", "structure": {"cell": {"a": 16.374, "b": 3.585, "c": 8.345, "beta": 102.07}, "sites": [["Mo", "4i", 0.0734, 0, 0.1788], ["Mo", "4i", 0.3048, 0, 0.272], ["Al", "4i", 0.0655, 0, 0.6776], ["Al", "4i", 0.1875, 0, 0.9698], ["Al", "4i", 0.1889, 0, 0.4799], ["Al", "4i", 0.3124, 0, 0.7795], ["Al", "4i", 0.4343, 0, 0.5798], ["Al", "4i", 0.4401, 0, 0.0842]], "relaxed_in": "r²SCAN", "starting_structure": "a measured one from the Crystallography Open Database"}, "values": {"net_doping_per_cm3": [1e+18, 1e+19, 1e+20, 1e+21], "seebeck_coefficient_microvolt_per_K": {"300 K": [-18, -31, -58, -48], "600 K": [-48, -53, -88, -83], "900 K": [-82, -84, -105, -108]}, "seebeck_coefficient_with_scattering_by_density_of_states_microvolt_per_K": {"300 K": [-76, -71, -21, 13], "600 K": [-68, -65, -40, 17], "900 K": [-59, -58, -45, 9]}, "seebeck_coefficient_by_axis_microvolt_per_K": {"best conducting": {"300 K": [-54, -61, -54, -58], "600 K": [-70, -74, -91, -95], "900 K": [-100, -103, -128, -120]}, "second": {"300 K": [-41, -50, -59, -31], "600 K": [-83, -85, -98, -57], "900 K": [-117, -116, -109, -77]}, "third": {"300 K": [139, 123, -78, -51], "600 K": [88, 77, -47, -98], "900 K": [26, 20, -37, -130]}}, "conductivity_over_relaxation_time_1e18_per_ohm_m_s": {"300 K": [3.6, 3.7, 7.8, 44], "600 K": [6.7, 6.8, 9.0, 42], "900 K": [11, 11, 12, 39]}, "conductivity_over_relaxation_time_by_axis_1e18_per_ohm_m_s": {"best conducting": {"300 K": [5.2, 5.5, 12, 67], "600 K": [9.3, 9.6, 13, 63], "900 K": [14, 14, 16, 59]}, "second": {"300 K": [3.9, 4.2, 9.2, 44], "600 K": [7.3, 7.5, 10, 41], "900 K": [12, 12, 14, 37]}, "third": {"300 K": [1.7, 1.6, 2.1, 22], "600 K": [3.4, 3.4, 3.4, 21], "900 K": [6.2, 6.2, 6.3, 20]}}, "undoped_seebeck_coefficient_microvolt_per_K": {"300 K": -17, "600 K": -47, "900 K": -82}, "undoped_seebeck_coefficient_with_scattering_by_density_of_states_microvolt_per_K": {"300 K": -76, "600 K": -68, "900 K": -59}, "undoped_seebeck_coefficient_by_axis_microvolt_per_K": {"best conducting": {"300 K": -54, "600 K": -69, "900 K": -99}, "second": {"300 K": -40, "600 K": -83, "900 K": -117}, "third": {"300 K": 140, "600 K": 89, "900 K": 26}}, "undoped_conductivity_over_relaxation_time_1e18_per_ohm_m_s": {"300 K": 3.6, "600 K": 6.7, "900 K": 11}, "undoped_conductivity_over_relaxation_time_by_axis_1e18_per_ohm_m_s": {"best conducting": {"300 K": 5.2, "600 K": 9.3, "900 K": 14}, "second": {"300 K": 3.9, "600 K": 7.3, "900 K": 12}, "third": {"300 K": 1.8, "600 K": 3.5, "900 K": 6.2}}, "undoped_carriers_of_each_sign_per_cm3": {"300 K": 2.6e+19, "600 K": 6.8e+19, "900 K": 1.4e+20}, "fermi_level_above_the_conduction_band_bottom_eV": {"300 K": [0.07, 0.08, 0.17, 0.43], "600 K": [0.11, 0.11, 0.16, 0.41], "900 K": [0.13, 0.14, 0.17, 0.38]}, "conductivity_mass_in_electron_masses": {"300 K": [0.28, 0.28, 0.37, 0.64], "600 K": [0.37, 0.38, 0.42, 0.67], "900 K": [0.49, 0.49, 0.51, 0.73]}, "seebeck_mass_in_electron_masses": {"300 K": [0.38, 0.38, 0.45, 1.6], "600 K": [0.49, 0.49, 0.56, 1.5], "900 K": [0.72, 0.73, 0.78, 1.3]}, "highest_power_factor_over_relaxation_time_1e10_W_per_m_K2_s": {"300 K": 10, "600 K": 29, "900 K": 45}, "doping_at_that_power_factor_per_cm3": {"300 K": 1e+21, "600 K": 1e+21, "900 K": 1e+21}, "seebeck_coefficient_at_that_power_factor_microvolt_per_K": {"300 K": -48, "600 K": -83, "900 K": -108}, "overlap_of_these_bands_eV": 0.07}, "ground_state": {"method": "r²SCAN", "program": "our DFT code", "energy_above_hull_meV_per_atom": 0, "magnetic_order": "none"}, "notes_on_the_results": {"notes": ["The undoped crystal's own electrons and holes change the coefficient by 10 μV/K or more up to 10¹⁹ per cm³ at 300 K, up to 10²⁰ at 600 K and up to 10²⁰ at 900 K, and the second set's often at heavier doping and lower temperature too. Those values hang on the overlap, and on giving electrons and holes the same relaxation time. HSE06 gives these bands a gap of 0.08 eV.", "The bands have an overlap of 0.07 eV, against an overlap of 0.07 eV without spin–orbit coupling. A narrow gap or an overlap can change much with the method, and these results with it.", "Within 0.3 eV of their bottom, the conduction bands have minima at the zone-boundary point k = (1, 0, 0) (one valley) and at the zone-boundary point k = (1, 0, 0) (one valley, 0.29 eV higher). Here k is in the reciprocal axes of the conventional cell. Valleys with a barrier of under 15 meV between them count as one. Where two bands cross, the interpolation can make the crossing look like a valley.", "The sums count the calculated bands' states within 1.2 eV of the band edges, with BoltzTraP2's limit on the Fermi function's argument (fd._FD_XMAX) set to 60. For the second set, our script finds the mean squared velocity at each energy in bins of 0.005 meV, on up to eight randomly shifted k-meshes.", "BoltzTraP2 interpolated the bands from 1,760 k-points that symmetry leaves distinct, and misses further points near the edges by about 1 meV. The crystal's lattice planes lie up to 8.2 Å apart, so each k-point near a band edge was put on a line of 16 across the zone, at right angles to those planes. As a check, the sums were repeated with lines of half as many, and with a Fourier series that is smoother from one line to the next, and on a coarser mesh of the interpolated bands, each time with other random shifts. That changes the given tables of Seebeck coefficients and conductivities by 1% or less, with a coefficient's size taken as at least 86 μV/K and at most 500.", "If the real crystal has a gap, even HSE06 may leave it too narrow or closed, since the structure was relaxed without one, which can move the bonds that set it.", "The undoped values hang on the overlap, and the coefficient above all on the assumption that electrons and holes have the same relaxation time.", "The highest power factor is sought among the dopings of 10¹⁷ to 10²¹ per cm³ that give the coefficient the carriers' own sign, and leave the Fermi level within 0.5 eV of the overlap. At 300, 600 and 900 K it is still rising at one of those limits. At 300 and 600 K its coefficient is under 100 μV/K in size, so the carriers' own conduction of heat would leave a poor thermoelectric.", "The remaining notes are on the crystal's structure and ground state.", "The crystal's relaxation began in space group Cm with 16 atoms in the primitive cell, and ended within 0.03 Å of the higher symmetry of space group C2/m.", "An estimate puts this formula's other structure higher. It rests on a stored DFT result in VASP's r²SCAN, shifted by a fit to the scale of our DFT code's r²SCAN. Only the shift depends on a structure that a learned potential relaxed.", "The ground state's bands, in r²SCAN, touch or overlap only slightly, and that functional can close a real gap."]}, "run_times": {"this_property": ["Our DFT code, r²SCAN+SOC single point with band energies, 10 runs (16 atoms, 240 k-points): from 59 s (bands at 66 k-points) to 12 min (bands at 213 k-points) on 16 vCPUs, summing to 53 min.", "BoltzTraP2, band interpolation and Boltzmann transport (16 atoms, 11 bands, 1,760 irreducible k-points): 2.1 min on 16 vCPUs (Intel Xeon).", "BoltzTraP2, band interpolation and Boltzmann transport, 3 runs (16 atoms, 11 bands): from 36 s (1,760 irreducible k-points) to 75 s (1,412 irreducible k-points) on 4 vCPUs (AMD EPYC), summing to 3.0 min.", "BoltzTraP2, band interpolation and search for valleys (16 atoms, 11 bands, 485 irreducible k-points): 15 s on 4 vCPUs (AMD EPYC).", "Together these used 15 vCPU-hours."]}}